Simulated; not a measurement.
{"series": "Selective deposition: a layer of each inhibitor on bare WC(0001), ending in W", "what_changes": "the inhibitor", "about": "These values are gathered from the members' own records, and the series may have further members that aren't given here. A pair of members is compared in the methods that have both. The methods disagree on it if two put it in opposite orders, each by more than any stated margin, and it's otherwise too close to tell if one is within that margin. Signs are counted likewise. A percentage is null where the mean size is within the margin. Agreement between methods doesn't show that they're right.", "quantities": [{"quantity": "the energy of adding the first molecule, in eV", "methods_and_checks": ["Plane-wave PAW DFT on slabs in the DFT code, with no zero-point terms. Learned potentials proposed the packings, r²SCAN+rVV10 relaxed them, and any other method is a single point on those. Each energy is that of its own equation, and the full layer is by our own criterion. A lower packing may exist. This method's transition states missed our check against measurements: r²SCAN+rVV10 put 18 of 19, mostly of small molecules on silicon and metals, lower against the gas than experiments do, and was off by 0.38 eV on average (76% of their mean size, or 3.7 decades in a rate at 250 °C), and rev-vdW-DF2 by 0.30 eV (59%). A second check judged r²SCAN+rVV10's mean errors by pass marks that we fixed beforehand. Its measurements are mostly of small molecules, and its desorptions mostly of weakly bound ones, near 200 K. The 55 free-energy barriers to desorption from metals were 22% off, mostly too high, which passes, but is no better than guessing one value for all (rev-vdW-DF2 was 30% off, mostly too low, and misses). Without Au and Ag r²SCAN+rVV10's error is 32%, which would miss. The 31 on bare oxides and graphite were 18% off, which passes (rev-vdW-DF2 was 29% off, and misses). The 20 prefactors of desorption were 1.5 decades off, mostly too high, which only just passes, but is no better than guessing one value for all. The 16 free-energy barriers to a first reaction on metals were 26% off, mostly too low, which misses (rev-vdW-DF2 was 26% off, mostly too low, and misses). The 14 free-energy barriers to a layer's decomposition on metals were 51% off, mostly too high, which misses, and is no better than guessing one value for all (rev-vdW-DF2 was 50% off, and misses). The worst was four times too high, in a perfect layer that left its fragments no free site, and 3 more layers gave no value. The 10 chances that a precursor reacts at a collision were 4.2 decades off, too high in 8, which misses, and is no better than guessing one value for all (rev-vdW-DF2 was 4.0 decades off, too high in 8, and misses). About half of those references are our estimates from the dose that saturates a face, whereas the calculation is for its best site. The 12 chances that H₂ or CH₄ reacts at a collision with a metal were 1.6 decades off, too high in 12, which passes (rev-vdW-DF2 was 1.0 decades off, too high in 10, and passes). The 43 full layers' densities were 27% off, which misses. On metals the outcome was right for 42 of 43 molecules that react on heating, and 18 of 27 that leave whole, which misses. Another 5 of its slowest cases hadn't ended. No rate was checked for a precursor of Mo, Ru or Hf, on a native oxide, or for any precursor on a layer. The agreement is also counted without RPBE, for lack of a dispersion term. These are calculated steps on ideal slabs, and no forecast of whether or where a film grows, even where the methods agree. A rule that we built on such steps called 22 of 50 published cases of selective deposition rightly (44%), where always saying “no selectivity” gets 25."], "members": [{"member": "SiMe₃(NMe₂) [(dimethylamino)trimethylsilane]", "note": "SiMe₃(NMe₂) → SiC₄H₁₂N* + CH₃*, up to 1.1 per nm². Its own record lists a doubt.", "r²SCAN+rVV10": -3.64, "rev-vdW-DF2": -3.17, "optB88-vdW": -2.98, "RPBE": -1.02}, {"member": "aniline", "note": "aniline → C₆H₆N* + ½ H₂ (scission of one of its C–H bonds), up to 3.4 per nm². Its own record lists a doubt.", "r²SCAN+rVV10": -2.32, "rev-vdW-DF2": -2.15, "optB88-vdW": -1.93, "RPBE": -0.23}], "agreement": {"margin": 0.03, "all methods but RPBE": {"on_each_member's_sign": {"agree": 2, "disagree": 0}, "on_each_pair's_order": {"agree": 1, "disagree": 0}}, "all methods": {"on_each_member's_sign": {"agree": 2, "disagree": 0}, "on_each_pair's_order": {"agree": 1, "disagree": 0}}, "rev-vdW-DF2 against r²SCAN+rVV10": {"on_each_member's_sign": {"agree": 2, "disagree": 0}, "on_each_pair's_order": {"agree": 1, "disagree": 0}, "mean_difference": 0.32, "mean_absolute_difference_as_percent_of_the_mean_size": 10.7, "mean_absolute_difference_in_changes_between_members_as_percent_of_their_mean_size": 22.7}, "optB88-vdW against r²SCAN+rVV10": {"on_each_member's_sign": {"agree": 2, "disagree": 0}, "on_each_pair's_order": {"agree": 1, "disagree": 0}, "mean_difference": 0.525, "mean_absolute_difference_as_percent_of_the_mean_size": 17.6, "mean_absolute_difference_in_changes_between_members_as_percent_of_their_mean_size": 20.5}, "RPBE against r²SCAN+rVV10": {"on_each_member's_sign": {"agree": 2, "disagree": 0}, "on_each_pair's_order": {"agree": 1, "disagree": 0}, "mean_difference": 2.35, "mean_absolute_difference_as_percent_of_the_mean_size": 79.0, "mean_absolute_difference_in_changes_between_members_as_percent_of_their_mean_size": 40.2}}}, {"quantity": "the mean energy of adding a molecule, up to the full layer, in eV", "methods_and_checks": ["Plane-wave PAW DFT on slabs in the DFT code, with no zero-point terms. Learned potentials proposed the packings, r²SCAN+rVV10 relaxed them, and any other method is a single point on those. Each energy is that of its own equation, and the full layer is by our own criterion. A lower packing may exist. This method's transition states missed our check against measurements: r²SCAN+rVV10 put 18 of 19, mostly of small molecules on silicon and metals, lower against the gas than experiments do, and was off by 0.38 eV on average (76% of their mean size, or 3.7 decades in a rate at 250 °C), and rev-vdW-DF2 by 0.30 eV (59%). A second check judged r²SCAN+rVV10's mean errors by pass marks that we fixed beforehand. Its measurements are mostly of small molecules, and its desorptions mostly of weakly bound ones, near 200 K. The 55 free-energy barriers to desorption from metals were 22% off, mostly too high, which passes, but is no better than guessing one value for all (rev-vdW-DF2 was 30% off, mostly too low, and misses). Without Au and Ag r²SCAN+rVV10's error is 32%, which would miss. The 31 on bare oxides and graphite were 18% off, which passes (rev-vdW-DF2 was 29% off, and misses). The 20 prefactors of desorption were 1.5 decades off, mostly too high, which only just passes, but is no better than guessing one value for all. The 16 free-energy barriers to a first reaction on metals were 26% off, mostly too low, which misses (rev-vdW-DF2 was 26% off, mostly too low, and misses). The 14 free-energy barriers to a layer's decomposition on metals were 51% off, mostly too high, which misses, and is no better than guessing one value for all (rev-vdW-DF2 was 50% off, and misses). The worst was four times too high, in a perfect layer that left its fragments no free site, and 3 more layers gave no value. The 10 chances that a precursor reacts at a collision were 4.2 decades off, too high in 8, which misses, and is no better than guessing one value for all (rev-vdW-DF2 was 4.0 decades off, too high in 8, and misses). About half of those references are our estimates from the dose that saturates a face, whereas the calculation is for its best site. The 12 chances that H₂ or CH₄ reacts at a collision with a metal were 1.6 decades off, too high in 12, which passes (rev-vdW-DF2 was 1.0 decades off, too high in 10, and passes). The 43 full layers' densities were 27% off, which misses. On metals the outcome was right for 42 of 43 molecules that react on heating, and 18 of 27 that leave whole, which misses. Another 5 of its slowest cases hadn't ended. No rate was checked for a precursor of Mo, Ru or Hf, on a native oxide, or for any precursor on a layer. The agreement is also counted without RPBE, for lack of a dispersion term. These are calculated steps on ideal slabs, and no forecast of whether or where a film grows, even where the methods agree. A rule that we built on such steps called 22 of 50 published cases of selective deposition rightly (44%), where always saying “no selectivity” gets 25."], "members": [{"member": "SiMe₃(NMe₂) [(dimethylamino)trimethylsilane]", "note": "SiMe₃(NMe₂) → SiC₄H₁₂N* + CH₃*, up to 1.1 per nm². Its own record lists a doubt.", "r²SCAN+rVV10": -3.64, "rev-vdW-DF2": -3.17, "optB88-vdW": -2.98, "RPBE": -1.02}, {"member": "aniline", "note": "aniline → C₆H₆N* + ½ H₂ (scission of one of its C–H bonds), up to 3.4 per nm². Its own record lists a doubt.", "r²SCAN+rVV10": -1.71, "rev-vdW-DF2": -1.61, "optB88-vdW": -1.51}], "agreement": {"margin": 0.03, "all methods but RPBE": {"on_each_member's_sign": {"agree": 2, "disagree": 0}, "on_each_pair's_order": {"agree": 1, "disagree": 0}}, "all methods": {"on_each_member's_sign": {"agree": 2, "disagree": 0}, "on_each_pair's_order": {"agree": 1, "disagree": 0}}, "rev-vdW-DF2 against r²SCAN+rVV10": {"on_each_member's_sign": {"agree": 2, "disagree": 0}, "on_each_pair's_order": {"agree": 1, "disagree": 0}, "mean_difference": 0.285, "mean_absolute_difference_as_percent_of_the_mean_size": 10.7, "mean_absolute_difference_in_changes_between_members_as_percent_of_their_mean_size": 19.2}, "optB88-vdW against r²SCAN+rVV10": {"on_each_member's_sign": {"agree": 2, "disagree": 0}, "on_each_pair's_order": {"agree": 1, "disagree": 0}, "mean_difference": 0.43, "mean_absolute_difference_as_percent_of_the_mean_size": 16.1, "mean_absolute_difference_in_changes_between_members_as_percent_of_their_mean_size": 23.8}}}]}